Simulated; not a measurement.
{"formula": "BaCo2(PO4)2", "space_group": "R-3", "property": "surface energy and band edges", "of": {"face": "(0 1 -1 2)", "termination": "O, with Co at 0.29 Å beneath it as cut"}, "method": {"name": "r²SCAN+U (U = 2.3 eV on Co) on a slab, with HSE06 for the band edges that are marked so", "program": "dft", "known_error": "Magnets with a gap are untested, and on ten faces of other crystals ionisation energies were on average 0.8 eV too low in r²SCAN and 0.4 eV off in HSE06, and up to 1.7 and 1.1 too low. No slab in those tests had a U."}, "notes": ["The slab was started in the crystal's magnetic order, and no other was tried at the face.", "The moments are sizes, for each element's outermost atoms, however deep those lie. Each is within a sphere whose radius is about 0.4 of its atom's shortest bond, so a change in that bond at the face changes the value by that alone.", "The cut breaks 10.0 Ba–O (2.88 to 3.13 Å) and 10.0 Co–O (2.08 to 2.11 Å) bonds per nm², for the two new faces together.", "The slab is bare and stoichiometric. A learned potential (PET-OMat) chose its cut and starting positions, from which r²SCAN+U relaxed it, with its middle held. A reconstruction may have been missed.", "The remaining notes are on the crystal's structure and ground state.", "In our tests on oxides, the gap in r²SCAN with a U missed measured ones by 0.5 eV on average, and was about as often too wide as too narrow.", "r²SCAN+U can choose the wrong magnetic order, or give one to a crystal that really has none."], "caution": "Some of these results are doubtful; see the notes after them.", "structure": {"cell": {"a": 4.86, "c": 23.264}, "sites": [["Ba", "3a", 0, 0, 0], ["Co", "6c", 0, 0, 0.1703], ["P", "6c", 0, 0, 0.4256], ["O", "6c", 0, 0, 0.3605], ["O", "18f", 0.0116, 0.309, 0.5526]], "relaxed_in": "r²SCAN+U (U = 2.3 eV on Co)", "starting_structure": "a measured one from the Crystallography Open Database", "slab": {"atoms": 65, "thickness_A": 19.8, "surface_cell": {"a": 4.86, "b": 8.25, "gamma": 90.0}}}, "values": {"surface_energy_J_per_m2": 0.7, "ionisation_energy_eV": 6.07, "electron_affinity_eV": 3.22, "ionisation_energy_hse06_eV": 6.53, "electron_affinity_hse06_eV": 2.57, "gap_at_face_eV": 2.86, "tensile_surface_stress_averaged_over_directions_N_per_m": 0.9, "outer_atoms_move_out_from_slab_middle_A": {"O": 0.0}, "moment_within_spheres_of_topmost_atoms_μB": {"Co": 2.51}, "their_moment_within_spheres_in_the_crystal_μB": {"Co": 2.63}}, "ground_state": {"method": "r²SCAN+U", "program": "dft", "energy_above_hull_meV_per_atom": 0, "magnetic_order": "ferromagnetic", "kind_of_order_is_decided_in_this_method": false}, "notes_on_the_results": {"notes": ["Those differ slightly, which adds to the error of any difference between the runs, and can by itself fail a check.", "In HSE06 the crystal and the slab may have their open shells in different states, so its band edges are less sure.", "In the slab's middle, the orbitals that have a U started from the crystal's own filling. Near its faces they went on from a thinner slab's, which had started from that too. The free atoms were slightly shaken. Some or all of the outer Co ions ended in another filling than the crystal's. The outer ions' other fillings weren't searched, and one may lie lower.", "The remaining notes are on the crystal's structure and ground state.", "The magnetic order is undecided, since the lowest states are too close to rank with confidence."]}, "run_times": {"this_property": ["The learned potential PET-OMat, first guess at the structure, which DFT may not use (13 atoms): 9 s on 4 vCPUs (AMD EPYC).", "The learned potential PET-OMat, screening and relaxations of candidate slabs, 4 runs: from 74 s (at most 96 atoms, 1 face) to 5.4 min (at most 96 atoms, 12 faces) on 16 vCPUs (AMD EPYC), summing to 13 min.", "r²SCAN+U relaxation in a fixed cell, 12 runs (spin-polarised): from 31 s (13 atoms, 100 k-points, 5 steps) to 7.1 min (78 atoms, 8 k-points, cell with vacuum, 7 steps) on 16 vCPUs, summing to 24 min.", "r²SCAN+U single point, 3 runs (13 atoms, spin-polarised): from 20 s (80 k-points) to 26 s (100 k-points) on 4 vCPUs (Intel Xeon), summing to 72 s.", "r²SCAN+U single point, 13 runs (spin-polarised): from 16 s (26 atoms, 25 k-points, cell with vacuum) to 2.6 min (78 atoms, 10 k-points, cell with vacuum) on 16 vCPUs, summing to 14 min.", "r²SCAN+U single point with band energies, 4 runs (spin-polarised, cell with vacuum): from 84 s (39 atoms, 25 k-points, bands at 38 k-points) to 8.8 min (78 atoms, 15 k-points, bands at 29 k-points) on 16 vCPUs, summing to 24 min.", "r²SCAN+U single point with band energies (13 atoms, 49 k-points, bands at 1 k-point, spin-polarised): 8 s on 4 vCPUs (Intel Xeon).", "HSE06 single point with band energies (13 atoms, 49 k-points, bands at 2 k-points, spin-polarised): 70 s on 16 vCPUs (AMD EPYC).", "PBEsol+U single point (13 atoms, 25 k-points, spin-polarised): 7 s on 4 vCPUs (Intel Xeon).", "PBEsol+U search for the lowest filling of the orbitals (13 atoms, 25 k-points, spin-polarised, light settings): 2.1 min on 4 vCPUs (Intel Xeon).", "PBEsol+U single point, 3 runs (13 atoms, 25 k-points, spin-polarised): 5 to 26 s each on 4 vCPUs (Intel Xeon), summing to 48 s.", "HSE06 single point with band energies (13 atoms, 49 k-points, bands at 2 k-points, spin-polarised): 46 s on 16 vCPUs (Intel Xeon).", "HSE06 single point, 3 runs (spin-polarised, cell with vacuum): from 33 min (26 atoms, 9 k-points) to 2.3 h (52 atoms, 6 k-points) on 16 vCPUs, summing to 4.1 h.", "HSE06 single point, unfinished (52 atoms, 6 k-points, spin-polarised, cell with vacuum): 5.0 h on 16 vCPUs (Intel Xeon).", "Together these used 167 vCPU-hours.", "These runs were for 4 cuts of its faces together."]}}